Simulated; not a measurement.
{"formula": "CaMg30VO32", "space_group": "P4/mmm", "property": "Bader charges", "method": {"name": "r²SCAN+U (U = 1 eV on V), with Bader's analysis of the density", "program": "our DFT code", "known_error": "In our tests on over 100 crystals, our DFT code's and VASP's mean charges of an element differed by 0.01 e in the median, and by about 0.3 e at most, in perchlorates, where our DFT code's match a calculation with all the electrons."}, "notes": ["A Bader charge is not an oxidation state: in a salt it's usually smaller, and in an alloy it also counts how the atoms share the space.", "Our own script averages the atoms' charges, and gives any maximum of the density on a bond between two like atoms of a non-metal or metalloid to those atoms.", "The remaining notes are on the crystal's structure and ground state.", "In our tests on oxides, the gap in r²SCAN with a U missed measured ones by 0.5 eV on average, and was about as often too wide as too narrow.", "r²SCAN+U can choose the wrong magnetic order, or give one to a crystal that really has none."], "caution": "The crystal's structure or ground state is in some doubt; see the notes after the results.", "values": {"mean_charges_e": {"Ca": 1.47, "Mg": 1.74, "V": 1.44, "O": -1.73}, "mean_basin_volumes_Å3": {"Ca": 9.8, "Mg": 4.5, "V": 9.4, "O": 14.1}}, "structure": {"cell": {"a": 8.466, "c": 8.464}, "sites": [["Ca", "1a", 0, 0, 0], ["Mg", "1b", 0, 0, 0.5], ["Mg", "1d", 0.5, 0.5, 0.5], ["Mg", "2e", 0, 0.5, 0.5], ["Mg", "2f", 0, 0.5, 0], ["Mg", "4j", 0.2526, 0.2526, 0], ["Mg", "4k", 0.2503, 0.2503, 0.5], ["Mg", "8s", 0.2531, 0, 0.253], ["Mg", "8t", 0.2498, 0.5, 0.2507], ["V", "1c", 0.5, 0.5, 0], ["O", "2g", 0, 0, 0.2627], ["O", "2h", 0.5, 0.5, 0.2546], ["O", "4i", 0, 0.5, 0.2527], ["O", "4l", 0.2623, 0, 0], ["O", "4m", 0.252, 0, 0.5], ["O", "4n", 0.2473, 0.5, 0], ["O", "4o", 0.2502, 0.5, 0.5], ["O", "8r", 0.2501, 0.2501, 0.2498]], "relaxed_in": "r²SCAN+U (U = 1 eV on V)", "starting_structure": "a calculated one from the Materials Project"}, "ground_state": {"method": "r²SCAN+U", "program": "our DFT code", "energy_above_hull_meV_per_atom": 20, "magnetic_order": "ferromagnetic", "kind_of_order_is_decided_in_this_method": false}, "notes_on_the_results": {"notes": ["The remaining notes are on the crystal's structure and ground state.", "The lowest calculated mixture of competing phases rests on the fitted energy of V, with which that metal's compounds are usually off by 0.1 eV for each of its atoms, and seldom by over 0.3. Alloys and other metal-rich compounds of V are left out in r²SCAN+U, and one of them might lower the mixture.", "The magnetic order is undecided, since the lowest states are too close to rank with confidence. The spins lie 8.5 Å or more apart and hardly couple, so they would be paramagnetic at all but the lowest temperatures."]}, "run_times": {"this_property": ["Our DFT code, r²SCAN+U single point with Bader charges (64 atoms, 128 k-points, spin-polarised): 1.9 min on 16 vCPUs (Intel Xeon)."]}}